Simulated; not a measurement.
{"material": "TaPd₃ on O-terminated diamond(110)", "family": "contacts to diamond", "design": {"semiconductor": "diamond", "face": "(110)", "contact": "TaPd3", "termination": "O"}, "name": "TaPd₃ on O-terminated diamond(110)", "semiconductor": "diamond", "semiconductor_face": "(110)", "contact": "TaPd3", "contact_structure": "relaxed from COD 1523443", "contact_space_group": "I4/mmm", "spin": "none, so any magnetic order is left out", "terminating_element": "O", "segregated_element": null, "method": "Periodic cells of alternating semiconductor and contact, each with two interfaces and its own orientation of the contact, which takes the strain. The learned potential PET-MAD chose each cell's endings and arrangement. Our DFT code then relaxed all but the semiconductor's middle in r²SCAN (PAW, 480 eV). A barrier joins r²SCAN's Fermi level to the bulk's HSE06 band edges through the electrostatic potential in that middle, with spin–orbit coupling in the valence edge. It and the interface energy are means of the cell's two interfaces. The interface energy is against the bulk semiconductor and the strained contact, whose strain energy is the learned potential's, at the chemical potentials given, which are in the middle of any range that is left free, and against the pure element for any added atoms. That with no reservoir has each cell at the potentials that favour it least, of those that the two crystals allow. A relaxation has settled once its forces are under 0.12 eV/Å and the next step promises under 0.03 eV, or once they are under 0.35 eV/Å and two steps have gained under 0.03 eV.", "check_against_measurements": {"summary": "This method failed its comparison with measurements on such contacts. Against published hole barriers of 38 contacts on bare or terminated diamond, it was 0.62 eV off (root mean square), and 0.31 eV too high on average. The difference between two contacts or terminations was 0.66 eV off, which ties with the 0.67 eV of predicting none. Compounds and interface energies are unchecked. That comparison came before terminated faces were made to keep their order, and a rerun of most of those cases was no better. The calculated gap is 5.30 eV, against a measured 5.47 (as quoted by Baumann and Nemanich, Journal of Applied Physics 83, 2072, 1998). So these values are this method's, and aren't known to be a real contact's.", "properties": {}}, "notes": ["every interface is clean and at 0 K; the search lets the outer 3 to 4 Å of each crystal mix, which for a reactive metal can take up most or all of the contact, as that may be only 11 Å thick", "the search is short and can miss the lowest arrangement, and the barriers have no image lowering or band bending", "the k-mesh is shifted to leave out the zone's centre, so states at a band's very edge aren't sampled; a negative barrier means that the Fermi level lies in the band, and its size is rough", "VASP supplied the band edges' small steps from the k-mesh to the true extrema, and the spin–orbit shift", "each face has one terminating atom for each of its outer atoms, and the search favoured arrangements that keep that layer on it under the contact"], "electron_barrier_eV": 3.19, "hole_barrier_eV": 2.11, "hse06_band_gap_eV": 5.3, "interface_energy_J_per_m2": 0.65, "interface_energy_with_no_reservoir_J_per_m2": 0.89, "values_are": "means over the cells", "cells_without_a_result": 0, "barrier_standard_error_eV": 0.37, "barrier_standard_error_is": "from the 0.52 eV by which such a contact's cells usually scatter", "chemical_potentials_against_the_elements_eV": {"C": 0.0, "Ta": -0.98, "Pd": -0.33}, "cells": [{"contact_face": "(112)", "contact_strains_percent": [3.6, -3.0], "area_angstrom2": 53.8, "formula": "C180O24Pd32Ta12", "electron_barrier_eV": 3.36, "hole_barrier_eV": 1.93, "interface_energy_J_per_m2": 0.68, "rough_electron_barriers_at_the_semiconductors_upper_and_lower_faces_from_the_field_in_its_middle_eV": [3.45, 3.27], "k_mesh": [6, 4, 1], "largest_force_eV_per_angstrom": 0.301, "relaxation_settled": true, "thickest_mixed_layer_angstrom": 0.0, "contact_atoms": 44, "contact_atoms_over_3.6_angstrom_from_the_semiconductors": 37, "structure_from_the_learned_potential": {"lattice_angstrom": [[5.035, 0.0, 0.0], [0.0, 10.682, 0.0], [-1.113, -3.474, 35.009]], "species": ["Ta", "Ta", "Pd", "Pd", "Pd", "Pd", "Pd", "Pd", "Pd", "Pd", "Ta", "Ta", "O", "O", "O", "O", "O", "O", "O", "O", "O", "O", "O", "O", "C", "C", "C", "C", "C", "C", "C", "C", "C", "C", "C", "C", "C", "C", "C", "C", "C", "C", "C", "C", "C", "C", "C", "C", "C", "C", "C", "C", "C", "C", "C", "C", "C", "C", "C", "C", "C", "C", "C", "C", "C", "C", "C", "C", "C", "C", "C", "C", "C", "C", "C", "C", "C", "C", "C", "C", "C", "C", "C", "C", "C", "C", "C", "C", "C", "C", "C", "C", "C", "C", "C", "C", "C", "C", "C", "C", "C", "C", "C", "C", "C", "C", "C", "C", "C", "C", "C", "C", "C", "C", "C", "C", "C", "C", "C", "C", "C", "C", "C", "C", "C", "C", "C", "C", "C", "C", "C", "C", "C", "C", "C", "C", "C", "C", "C", "C", "C", "C", "C", "C", "C", "C", "C", "C", "C", "C", "C", "C", "C", "C", "C", "C", "C", "C", "C", "C", "C", "C", "C", "C", "C", "C", "C", "C", "C", "C", "C", "C", "C", "C", "C", "C", "C", "C", "C", "C", "C", "C", "C", "C", "C", "C", "C", "C", "C", "C", "C", "C", "C", "C", "C", "C", "C", "C", "C", "C", "C", "C", "C", "C", "O", "O", "O", "O", "O", "O", "O", "O", "O", "O", "O", "O", "Ta", "Ta", "Pd", "Pd", "Pd", "Pd", "Pd", "Pd", "Pd", "Ta", "Pd", "Pd", "Pd", "Pd", "Ta", "Pd", "Pd", "Pd", "Ta", "Ta", "Pd", "Pd", "Pd", "Pd", "Pd", "Pd", "Ta", "Ta", "Pd", "Pd", "Pd", "Pd"], "cartesian_positions_angstrom": [[3.579, 1.806, -14.516], [3.455, 7.168, -14.537], [1.203, 8.563, -14.46], [3.581, 4.398, -14.298], [0.921, 5.88, -14.384], [1.107, 0.546, -14.265], [1.067, 3.201, -14.219], [3.631, 9.898, -14.183], [4.615, 7.935, -12.5], [2.636, 5.933, -12.409], [0.144, 4.718, -11.791], [1.151, 10.382, -11.741], [0.025, 3.098, -10.902], [1.062, 8.61, -10.84], [1.24, 1.308, -10.831], [0.251, 6.486, -10.851], [2.788, 2.873, -10.809], [3.492, 1.546, -10.801], [2.665, 10.162, -10.686], [3.675, 4.898, -10.626], [4.755, 10.412, -10.498], [1.518, 4.669, -10.437], [2.58, 7.089, -10.403], [3.694, 8.032, -10.404], [0.012, 2.677, -9.539], [1.239, 1.781, -9.518], [1.174, 8.925, -9.455], [0.089, 6.212, -9.448], [3.775, 1.813, -9.423], [2.525, 2.632, -9.42], [2.486, 9.712, -9.401], [3.821, 5.425, -9.379], [4.928, 9.731, -9.343], [1.368, 5.401, -9.316], [3.694, 8.834, -9.258], [2.605, 6.296, -9.252], [0.027, 3.6, -8.247], [1.233, 0.862, -8.242], [3.764, 0.863, -8.218], [2.492, -0.001, -8.213], [2.532, 3.592, -8.217], [3.802, 4.457, -8.198], [1.247, 8.004, -8.18], [0.022, 7.136, -8.181], [4.998, 10.665, -8.159], [1.297, 4.471, -8.14], [2.525, 7.144, -8.063], [3.776, 7.99, -8.066], [5.041, 2.669, -6.975], [1.256, 1.781, -6.966], [2.525, 2.665, -6.962], [3.776, 1.781, -6.956], [2.512, 9.795, -6.922], [1.254, 8.912, -6.916], [3.794, 5.333, -6.908], [5.05, 6.221, -6.918], [5.03, 9.796, -6.895], [1.272, 5.335, -6.878], [3.779, 8.905, -6.863], [2.524, 6.224, -6.864], [5.044, 3.544, -5.676], [1.261, 0.89, -5.683], [3.777, 0.884, -5.684], [2.524, 3.543, -5.673], [3.787, 4.43, -5.669], [2.514, -0.0, -5.668], [1.262, 8.005, -5.657], [1.264, 4.434, -5.652], [0.004, 7.118, -5.654], [5.039, 0.003, -5.656], [3.776, 8.008, -5.63], [2.521, 7.111, -5.625], [5.035, 2.659, -4.409], [2.521, 2.662, -4.405], [1.261, 1.778, -4.417], [3.776, 1.771, -4.419], [1.258, 8.9, -4.404], [3.787, 5.328, -4.407], [2.516, 9.788, -4.4], [0.008, 6.223, -4.397], [1.265, 5.33, -4.399], [0.001, 9.792, -4.396], [2.526, 6.22, -4.385], [3.778, 8.901, -4.392], [0.0, 7.121, -3.147], [3.777, 4.451, -3.147], [0.0, 0.0, -3.147], [3.777, 8.011, -3.147], [0.0, 3.561, -3.147], [3.777, 0.89, -3.147], [2.518, 7.121, -3.147], [1.259, 4.451, -3.147], [2.518, 0.0, -3.147], [1.259, 8.011, -3.147], [2.518, 3.561, -3.147], [1.259, 0.89, -3.147], [1.259, 8.902, -1.888], [0.0, 6.231, -1.888], [1.259, 1.78, -1.888], [0.0, 9.792, -1.888], [1.259, 5.341, -1.888], [0.0, 2.67, -1.888], [3.777, 8.902, -1.888], [2.518, 6.231, -1.888], [3.777, 1.78, -1.888], [2.518, 9.792, -1.888], [3.777, 5.341, -1.888], [2.518, 2.67, -1.888], [2.518, 0.0, -0.629], [1.259, 8.011, -0.629], [2.518, 3.561, -0.629], [1.259, 0.89, -0.629], [2.518, 7.121, -0.629], [1.259, 4.451, -0.629], [0.0, 0.0, -0.629], [3.777, 8.011, -0.629], [0.0, 3.561, -0.629], [3.777, 0.89, -0.629], [0.0, 7.121, -0.629], [3.777, 4.451, -0.629], [3.777, 1.78, 0.629], [2.518, 9.792, 0.629], [3.777, 5.341, 0.629], [2.518, 2.67, 0.629], [3.777, 8.902, 0.629], [2.518, 6.231, 0.629], [1.259, 1.78, 0.629], [0.0, 9.792, 0.629], [1.259, 5.341, 0.629], [0.0, 2.67, 0.629], [1.259, 8.902, 0.629], [0.0, 6.231, 0.629], [0.0, 3.561, 1.888], [3.777, 0.89, 1.888], [0.0, 7.121, 1.888], [3.777, 4.451, 1.888], [0.0, 0.0, 1.888], [3.777, 8.011, 1.888], [2.518, 3.561, 1.888], [1.259, 0.89, 1.888], [2.518, 7.121, 1.888], [1.259, 4.451, 1.888], [2.518, 0.0, 1.888], [1.259, 8.011, 1.888], [1.259, 5.341, 3.147], [0.0, 2.67, 3.147], [1.259, 8.902, 3.147], [0.0, 6.231, 3.147], [1.259, 1.78, 3.147], [0.0, 9.792, 3.147], [3.777, 5.341, 3.147], [2.518, 2.67, 3.147], [3.777, 8.902, 3.147], [2.518, 6.231, 3.147], [3.777, 1.78, 3.147], [2.518, 9.792, 3.147], [2.514, 7.122, 4.389], [3.774, 8.016, 4.396], [-0.001, 7.122, 4.401], [1.252, 8.017, 4.396], [3.783, 4.448, 4.404], [2.522, 3.555, 4.394], [1.259, 4.44, 4.408], [0.001, 3.55, 4.402], [1.257, 0.885, 4.418], [3.775, 0.891, 4.412], [2.515, 0.004, 4.416], [-0.005, 0.008, 4.413], [2.522, 6.234, 5.633], [3.772, 8.921, 5.642], [3.782, 5.34, 5.658], [0.0, 6.226, 5.662], [1.243, 8.912, 5.651], [2.52, 2.671, 5.645], [1.271, 5.347, 5.67], [5.026, 9.804, 5.672], [0.014, 2.661, 5.655], [1.262, 1.772, 5.687], [3.771, 1.776, 5.675], [2.501, 9.796, 5.679], [2.518, 7.144, 6.846], [3.758, 8.019, 6.861], [1.235, 8.002, 6.88], [3.803, 4.42, 6.913], [-0.003, 7.145, 6.915], [2.539, 3.566, 6.87], [0.032, 3.568, 6.891], [1.303, 4.451, 6.955], [3.768, 0.872, 6.956], [1.246, 0.865, 6.997], [5.005, 0.003, 6.98], [2.49, 0.011, 6.977], [2.61, 6.288, 8.053], [3.825, 5.39, 8.076], [3.667, 8.89, 8.085], [0.047, 6.2, 8.123], [2.561, 2.668, 8.056], [1.163, 8.862, 8.109], [0.018, 2.664, 8.082], [1.284, 1.843, 8.203], [1.363, 5.441, 8.264], [3.795, 1.797, 8.191], [4.947, 9.724, 8.189], [2.422, 9.727, 8.192], [2.711, 7.04, 9.221], [3.614, 8.143, 9.251], [0.996, 8.182, 9.31], [2.664, 3.442, 9.152], [3.768, 1.323, 9.425], [1.314, 1.598, 9.61], [0.006, 3.403, 9.207], [3.974, 5.232, 9.525], [4.804, 6.452, 9.507], [1.463, 5.188, 9.682], [4.972, 10.178, 9.518], [2.382, 10.125, 9.546], [1.339, 3.416, 10.507], [1.131, 9.324, 10.804], [3.734, 2.328, 11.515], [1.235, 1.044, 11.819], [1.195, 6.516, 11.685], [3.659, 10.37, 11.708], [3.659, 7.724, 11.751], [3.606, 5.031, 11.74], [0.197, 10.359, 13.923], [2.799, 1.015, 13.901], [0.14, 2.371, 13.884], [0.216, 7.701, 13.927], [2.671, 3.637, 13.744], [0.192, 5.024, 13.879], [2.731, 6.358, 13.861], [2.705, 9.039, 13.859], [4.366, 6.364, 16.157], [4.357, 1.022, 16.169], [4.219, 3.697, 15.991], [4.262, 9.029, 16.049], [1.815, 7.701, 16.16], [1.788, 2.355, 16.099], [1.802, 5.03, 16.1], [1.798, 10.372, 16.158], [0.772, 3.686, 18.278], [0.864, 9.048, 18.415], [0.871, 1.023, 18.487], [0.967, 6.382, 18.46], [3.365, 5.034, 18.357], [3.403, 10.36, 18.406], [3.338, 2.352, 18.354], [3.426, 7.697, 18.41]]}, "structure_relaxed_in_r2scan": {"lattice_angstrom": [[5.035, 0.0, 0.0], [0.0, 10.682, 0.0], [-1.067, -3.587, 35.002]], "species": ["Ta", "Ta", "Pd", "Pd", "Pd", "Pd", "Pd", "Pd", "Pd", "Pd", "Ta", "Ta", "O", "O", "O", "O", "O", "O", "O", "O", "O", "O", "O", "O", "C", "C", "C", "C", "C", "C", "C", "C", "C", "C", "C", "C", "C", "C", "C", "C", "C", "C", "C", "C", "C", "C", "C", "C", "C", "C", "C", "C", "C", "C", "C", "C", "C", "C", "C", "C", "C", "C", "C", "C", "C", "C", "C", "C", "C", "C", "C", "C", "C", "C", "C", "C", "C", "C", "C", "C", "C", "C", "C", "C", "C", "C", "C", "C", "C", "C", "C", "C", "C", "C", "C", "C", "C", "C", "C", "C", "C", "C", "C", "C", "C", "C", "C", "C", "C", "C", "C", "C", "C", "C", "C", "C", "C", "C", "C", "C", "C", "C", "C", "C", "C", "C", "C", "C", "C", "C", "C", "C", "C", "C", "C", "C", "C", "C", "C", "C", "C", "C", "C", "C", "C", "C", "C", "C", "C", "C", "C", "C", "C", "C", "C", "C", "C", "C", "C", "C", "C", "C", "C", "C", "C", "C", "C", "C", "C", "C", "C", "C", "C", "C", "C", "C", "C", "C", "C", "C", "C", "C", "C", "C", "C", "C", "C", "C", "C", "C", "C", "C", "C", "C", "C", "C", "C", "C", "C", "C", "C", "C", "C", "C", "O", "O", "O", "O", "O", "O", "O", "O", "O", "O", "O", "O", "Ta", "Ta", "Pd", "Pd", "Pd", "Pd", "Pd", "Pd", "Pd", "Ta", "Pd", "Pd", "Pd", "Pd", "Ta", "Pd", "Pd", "Pd", "Ta", "Ta", "Pd", "Pd", "Pd", "Pd", "Pd", "Pd", "Ta", "Ta", "Pd", "Pd", "Pd", "Pd"], "cartesian_positions_angstrom": [[3.548, 1.888, -14.474], [3.372, 7.268, -14.548], [1.131, 8.644, -14.481], [3.483, 4.478, -14.304], [0.865, 5.954, -14.425], [1.043, 0.618, -14.259], [0.97, 3.276, -14.26], [3.548, 9.985, -14.171], [4.549, 7.976, -12.527], [2.58, 6.02, -12.422], [0.14, 4.709, -11.797], [1.146, 10.38, -11.751], [0.033, 3.096, -10.886], [1.04, 8.612, -10.848], [1.241, 1.306, -10.832], [0.246, 6.481, -10.861], [2.797, 2.873, -10.825], [3.502, 1.564, -10.822], [2.654, 10.167, -10.689], [3.682, 4.902, -10.634], [4.772, 10.449, -10.472], [1.506, 4.651, -10.436], [2.562, 7.101, -10.396], [3.711, 8.019, -10.391], [0.018, 2.668, -9.533], [1.249, 1.779, -9.518], [1.172, 8.918, -9.468], [0.086, 6.212, -9.46], [3.774, 1.812, -9.432], [2.532, 2.638, -9.43], [2.487, 9.714, -9.414], [3.815, 5.42, -9.392], [4.931, 9.732, -9.344], [1.361, 5.398, -9.328], [3.694, 8.834, -9.268], [2.596, 6.294, -9.263], [0.028, 3.593, -8.251], [1.233, 0.858, -8.248], [3.766, 0.861, -8.226], [2.494, -0.004, -8.218], [2.532, 3.591, -8.223], [3.804, 4.458, -8.203], [1.246, 8.003, -8.19], [0.017, 7.135, -8.189], [5.0, 10.662, -8.162], [1.295, 4.471, -8.15], [2.522, 7.14, -8.07], [3.771, 7.992, -8.071], [5.041, 2.67, -6.977], [1.254, 1.779, -6.976], [2.522, 2.667, -6.965], [3.775, 1.782, -6.965], [2.507, 9.796, -6.927], [1.248, 8.912, -6.927], [3.79, 5.337, -6.918], [5.048, 6.222, -6.924], [5.026, 9.799, -6.897], [1.27, 5.334, -6.889], [3.776, 8.907, -6.872], [2.521, 6.226, -6.869], [5.04, 3.552, -5.683], [1.255, 0.898, -5.685], [3.774, 0.896, -5.683], [2.521, 3.551, -5.681], [3.783, 4.44, -5.673], [2.512, 0.008, -5.676], [1.26, 8.011, -5.662], [1.262, 4.441, -5.657], [0.004, 7.121, -5.659], [5.034, 0.007, -5.661], [3.778, 8.014, -5.636], [2.521, 7.119, -5.633], [5.034, 2.666, -4.416], [2.519, 2.67, -4.414], [1.26, 1.782, -4.416], [3.775, 1.779, -4.416], [1.258, 8.907, -4.406], [3.776, 5.334, -4.407], [2.517, 9.797, -4.408], [0.0, 6.224, -4.404], [1.259, 5.333, -4.4], [-0.0, 9.799, -4.4], [2.516, 6.227, -4.393], [3.778, 8.905, -4.395], [0.0, 7.121, -3.147], [3.777, 4.451, -3.147], [0.0, 0.0, -3.147], [3.777, 8.011, -3.147], [0.0, 3.561, -3.147], [3.777, 0.89, -3.147], [2.518, 7.121, -3.147], [1.259, 4.451, -3.147], [2.518, 0.0, -3.147], [1.259, 8.011, -3.147], [2.518, 3.561, -3.147], [1.259, 0.89, -3.147], [1.259, 8.902, -1.888], [0.0, 6.231, -1.888], [1.259, 1.78, -1.888], [0.0, 9.792, -1.888], [1.259, 5.341, -1.888], [0.0, 2.67, -1.888], [3.777, 8.902, -1.888], [2.518, 6.231, -1.888], [3.777, 1.78, -1.888], [2.518, 9.792, -1.888], [3.777, 5.341, -1.888], [2.518, 2.67, -1.888], [2.518, 0.0, -0.629], [1.259, 8.011, -0.629], [2.518, 3.561, -0.629], [1.259, 0.89, -0.629], [2.518, 7.121, -0.629], [1.259, 4.451, -0.629], [0.0, 0.0, -0.629], [3.777, 8.011, -0.629], [0.0, 3.561, -0.629], [3.777, 0.89, -0.629], [0.0, 7.121, -0.629], [3.777, 4.451, -0.629], [3.777, 1.78, 0.629], [2.518, 9.792, 0.629], [3.777, 5.341, 0.629], [2.518, 2.67, 0.629], [3.777, 8.902, 0.629], [2.518, 6.231, 0.629], [1.259, 1.78, 0.629], [0.0, 9.792, 0.629], [1.259, 5.341, 0.629], [0.0, 2.67, 0.629], [1.259, 8.902, 0.629], [0.0, 6.231, 0.629], [0.0, 3.561, 1.888], [3.777, 0.89, 1.888], [0.0, 7.121, 1.888], [3.777, 4.451, 1.888], [0.0, 0.0, 1.888], [3.777, 8.011, 1.888], [2.518, 3.561, 1.888], [1.259, 0.89, 1.888], [2.518, 7.121, 1.888], [1.259, 4.451, 1.888], [2.518, 0.0, 1.888], [1.259, 8.011, 1.888], [1.259, 5.341, 3.147], [0.0, 2.67, 3.147], [1.259, 8.902, 3.147], [0.0, 6.231, 3.147], [1.259, 1.78, 3.147], [0.0, 9.792, 3.147], [3.777, 5.341, 3.147], [2.518, 2.67, 3.147], [3.777, 8.902, 3.147], [2.518, 6.231, 3.147], [3.777, 1.78, 3.147], [2.518, 9.792, 3.147], [2.518, 7.122, 4.391], [3.774, 8.017, 4.398], [-0.0, 7.124, 4.407], [1.256, 8.015, 4.4], [3.783, 4.447, 4.406], [2.522, 3.553, 4.398], [1.262, 4.445, 4.411], [0.004, 3.552, 4.401], [1.26, 0.886, 4.418], [3.778, 0.887, 4.413], [2.516, -0.0, 4.418], [0.001, 0.003, 4.414], [2.52, 6.234, 5.638], [3.771, 8.913, 5.652], [3.786, 5.344, 5.662], [0.004, 6.23, 5.671], [1.247, 8.908, 5.658], [2.524, 2.664, 5.648], [1.269, 5.347, 5.681], [5.027, 9.798, 5.677], [0.013, 2.666, 5.656], [1.26, 1.773, 5.684], [3.779, 1.772, 5.676], [2.503, 9.795, 5.685], [2.52, 7.138, 6.856], [3.759, 8.015, 6.876], [1.238, 8.0, 6.889], [3.806, 4.425, 6.917], [0.003, 7.141, 6.929], [2.547, 3.565, 6.867], [0.032, 3.57, 6.886], [1.306, 4.448, 6.96], [3.762, 0.869, 6.962], [1.247, 0.865, 6.993], [5.002, 0.0, 6.973], [2.486, 0.002, 6.982], [2.619, 6.289, 8.076], [3.833, 5.382, 8.097], [3.667, 8.888, 8.102], [0.048, 6.202, 8.149], [2.569, 2.676, 8.053], [1.157, 8.866, 8.119], [0.022, 2.666, 8.072], [1.292, 1.84, 8.19], [1.365, 5.435, 8.268], [3.798, 1.791, 8.191], [4.946, 9.735, 8.199], [2.419, 9.731, 8.207], [2.696, 7.054, 9.232], [3.62, 8.147, 9.262], [0.996, 8.2, 9.315], [2.671, 3.47, 9.124], [3.76, 1.315, 9.428], [1.311, 1.593, 9.579], [0.03, 3.426, 9.167], [3.982, 5.247, 9.561], [4.79, 6.446, 9.539], [1.472, 5.164, 9.687], [4.987, 10.183, 9.518], [2.375, 10.13, 9.545], [1.355, 3.384, 10.492], [1.126, 9.327, 10.834], [3.728, 2.318, 11.47], [1.253, 1.057, 11.837], [1.181, 6.53, 11.696], [3.671, 10.368, 11.691], [3.65, 7.71, 11.717], [3.537, 5.013, 11.708], [0.187, 10.351, 13.932], [2.775, 0.987, 13.928], [0.089, 2.348, 13.892], [0.189, 7.697, 13.937], [2.653, 3.601, 13.71], [0.141, 5.018, 13.86], [2.675, 6.35, 13.833], [2.719, 9.022, 13.836], [4.342, 6.34, 16.152], [4.342, 1.003, 16.188], [4.195, 3.683, 15.972], [4.27, 9.012, 16.07], [1.811, 7.683, 16.147], [1.771, 2.331, 16.073], [1.781, 5.012, 16.062], [1.799, 10.35, 16.155], [0.721, 3.662, 18.242], [0.842, 9.029, 18.43], [0.838, 1.007, 18.451], [0.927, 6.357, 18.432], [3.307, 5.016, 18.347], [3.354, 10.341, 18.411], [3.268, 2.334, 18.349], [3.382, 7.676, 18.419]]}}, {"contact_face": "(103)", "contact_strains_percent": [3.6, -5.9], "area_angstrom2": 53.8, "formula": "C168O24Pd30Ta12", "electron_barrier_eV": 3.01, "hole_barrier_eV": 2.29, "interface_energy_J_per_m2": 0.62, "rough_electron_barriers_at_the_semiconductors_upper_and_lower_faces_from_the_field_in_its_middle_eV": [2.7, 3.32], "k_mesh": [4, 4, 1], "largest_force_eV_per_angstrom": 0.166, "relaxation_settled": true, "thickest_mixed_layer_angstrom": 0.0, "contact_atoms": 42, "contact_atoms_over_3.6_angstrom_from_the_semiconductors": 36, "structure_from_the_learned_potential": {"lattice_angstrom": [[2.518, 7.121, 0.0], [-7.553, 0.0, 0.0], [3.528, 3.444, 33.116]], "species": ["Pd", "Pd", "Ta", "Ta", "Pd", "Pd", "Pd", "Pd", "Pd", "Pd", "Ta", "Ta", "O", "O", "O", "O", "O", "O", "O", "O", "O", "O", "O", "O", "C", "C", "C", "C", "C", "C", "C", "C", "C", "C", "C", "C", "C", "C", "C", "C", "C", "C", "C", "C", "C", "C", "C", "C", "C", "C", "C", "C", "C", "C", "C", "C", "C", "C", "C", "C", "C", "C", "C", "C", "C", "C", "C", "C", "C", "C", "C", "C", "C", "C", "C", "C", "C", "C", "C", "C", "C", "C", "C", "C", "C", "C", "C", "C", "C", "C", "C", "C", "C", "C", "C", "C", "C", "C", "C", "C", "C", "C", "C", "C", "C", "C", "C", "C", "C", "C", "C", "C", "C", "C", "C", "C", "C", "C", "C", "C", "C", "C", "C", "C", "C", "C", "C", "C", "C", "C", "C", "C", "C", "C", "C", "C", "C", "C", "C", "C", "C", "C", "C", "C", "C", "C", "C", "C", "C", "C", "C", "C", "C", "C", "C", "C", "C", "C", "C", "C", "C", "C", "C", "C", "C", "C", "C", "C", "C", "C", "C", "C", "C", "C", "C", "C", "C", "C", "C", "C", "C", "C", "C", "C", "C", "C", "C", "C", "C", "C", "C", "C", "O", "O", "O", "O", "O", "O", "O", "O", "O", "O", "O", "O", "Ta", "Ta", "Pd", "Pd", "Pd", "Pd", "Pd", "Pd", "Ta", "Ta", "Pd", "Pd", "Pd", "Pd", "Pd", "Pd", "Ta", "Ta", "Pd", "Pd", "Pd", "Pd", "Pd", "Pd", "Ta", "Ta", "Pd", "Pd", "Pd", "Pd"], "cartesian_positions_angstrom": [[-4.91, 2.859, -13.743], [-1.081, 2.934, -13.633], [-4.654, 5.713, -13.185], [-0.77, 5.629, -13.168], [-3.116, 1.22, -12.593], [-6.872, 1.333, -12.554], [-3.088, 3.901, -12.106], [0.932, 4.116, -11.976], [-2.607, 6.506, -11.631], [1.362, 6.78, -11.474], [-4.951, 1.983, -10.73], [-1.253, 2.894, -10.484], [-1.347, 1.18, -9.668], [-3.776, 1.03, -9.618], [-1.267, 4.584, -9.625], [-5.005, 3.434, -9.57], [-6.117, 1.256, -9.516], [-4.97, 6.606, -9.514], [-3.529, 5.169, -9.265], [0.992, 5.162, -9.29], [0.045, 6.242, -9.264], [-2.571, 6.226, -9.23], [-2.701, 2.888, -9.186], [0.137, 2.884, -9.184], [-5.029, 7.125, -8.289], [-3.773, 0.725, -8.252], [-1.266, 0.838, -8.263], [-6.268, 0.834, -8.198], [-5.035, 3.739, -8.217], [-1.264, 4.386, -8.192], [0.049, 7.056, -8.123], [-2.542, 3.579, -8.049], [-2.554, 7.042, -8.083], [1.197, 4.507, -8.063], [0.012, 3.581, -8.043], [-3.722, 4.511, -8.043], [-5.03, 2.672, -7.011], [-3.78, 1.765, -6.996], [-6.285, 1.79, -6.972], [-1.265, 1.78, -6.969], [-1.259, 5.354, -6.937], [-5.035, 6.235, -6.929], [-2.524, 2.643, -6.898], [-0.003, 2.648, -6.892], [1.26, 5.369, -6.866], [0.008, 6.224, -6.878], [-3.776, 5.372, -6.853], [-2.518, 6.22, -6.855], [-5.034, 3.55, -5.684], [-3.787, 0.888, -5.676], [-7.558, 0.012, -5.682], [-6.291, 0.888, -5.681], [-1.255, 4.433, -5.669], [-1.263, 0.888, -5.681], [-2.524, 3.55, -5.65], [-2.524, 0.005, -5.655], [0.001, 3.542, -5.642], [1.263, 4.443, -5.645], [-5.035, 0.004, -5.637], [-3.788, 4.443, -5.64], [-5.035, 2.663, -4.417], [-5.039, 6.234, -4.407], [-3.776, 1.785, -4.414], [-6.294, 1.779, -4.417], [-2.521, 2.675, -4.402], [-1.264, 1.784, -4.41], [-1.259, 5.342, -4.408], [-0.002, 2.666, -4.395], [-0.001, 6.232, -4.401], [-2.519, 6.228, -4.391], [-3.785, 5.337, -4.396], [1.26, 5.338, -4.398], [-2.518, 0.0, -3.147], [-1.259, 4.451, -3.147], [-2.518, 3.561, -3.147], [-3.777, 0.89, -3.147], [-7.553, 0.0, -3.147], [1.259, 4.451, -3.147], [0.0, 3.561, -3.147], [-1.259, 0.89, -3.147], [-5.036, 0.0, -3.147], [-3.777, 4.451, -3.147], [-5.036, 3.561, -3.147], [-6.294, 0.89, -3.147], [-1.259, 1.78, -1.888], [0.0, 6.231, -1.888], [-1.259, 5.341, -1.888], [-2.518, 2.67, -1.888], [-6.294, 1.78, -1.888], [-5.036, 6.231, -1.888], [1.259, 5.341, -1.888], [0.0, 2.67, -1.888], [-3.777, 1.78, -1.888], [-2.518, 6.231, -1.888], [-3.777, 5.341, -1.888], [-5.036, 2.67, -1.888], [0.0, 3.561, -0.629], [-1.259, 0.89, -0.629], [-2.518, 0.0, -0.629], [-1.259, 4.451, -0.629], [-5.036, 3.561, -0.629], [-6.294, 0.89, -0.629], [0.0, 0.0, -0.629], [1.259, 4.451, -0.629], [-2.518, 3.561, -0.629], [-3.777, 0.89, -0.629], [-5.036, 0.0, -0.629], [-3.777, 4.451, -0.629], [1.259, 5.341, 0.629], [0.0, 2.67, 0.629], [-1.259, 1.78, 0.629], [0.0, 6.231, 0.629], [-3.777, 5.341, 0.629], [-5.036, 2.67, 0.629], [-6.294, 1.78, 0.629], [-5.036, 6.231, 0.629], [-1.259, 5.341, 0.629], [-2.518, 2.67, 0.629], [-3.777, 1.78, 0.629], [-2.518, 6.231, 0.629], [-7.553, 0.0, 1.888], [1.259, 4.451, 1.888], [0.0, 3.561, 1.888], [-1.259, 0.89, 1.888], [-5.036, 0.0, 1.888], [-3.777, 4.451, 1.888], [-5.036, 3.561, 1.888], [-6.294, 0.89, 1.888], [-2.518, 0.0, 1.888], [-1.259, 4.451, 1.888], [-2.518, 3.561, 1.888], [-3.777, 0.89, 1.888], [-6.294, 1.78, 3.147], [-5.036, 6.231, 3.147], [1.259, 5.341, 3.147], [0.0, 2.67, 3.147], [-3.777, 1.78, 3.147], [-2.518, 6.231, 3.147], [-3.777, 5.341, 3.147], [-5.036, 2.67, 3.147], [-1.259, 1.78, 3.147], [0.0, 6.231, 3.147], [-1.259, 5.341, 3.147], [-2.518, 2.67, 3.147], [-2.518, 3.561, 4.395], [-5.031, 3.563, 4.395], [-5.035, 0.003, 4.409], [-6.294, 0.89, 4.4], [-1.257, 4.454, 4.394], [-3.773, 4.456, 4.407], [-1.264, 0.888, 4.403], [1.255, 4.452, 4.396], [-5.037, 7.125, 4.405], [-0.002, 3.558, 4.411], [-2.522, 0.001, 4.418], [-3.776, 0.887, 4.42], [-5.029, 2.665, 5.643], [-2.524, 2.664, 5.641], [-1.258, 5.345, 5.643], [-2.511, 6.243, 5.67], [1.251, 5.348, 5.643], [-6.295, 1.776, 5.652], [-1.268, 1.771, 5.651], [-3.777, 5.359, 5.677], [-0.003, 2.652, 5.675], [-0.008, 6.231, 5.686], [-5.04, 6.239, 5.671], [-3.771, 1.777, 5.684], [-1.258, 4.428, 6.857], [-2.516, 3.569, 6.864], [1.256, 4.437, 6.86], [-5.038, 3.573, 6.868], [-6.299, 0.893, 6.913], [-3.778, 4.432, 6.927], [-1.272, 0.891, 6.918], [-5.03, 0.028, 6.955], [-0.003, 3.569, 6.938], [-0.012, 0.036, 6.946], [-3.769, 0.892, 7.008], [-0.002, 7.117, 7.005], [-1.299, 5.264, 8.069], [-5.083, 2.72, 8.084], [1.299, 5.272, 8.085], [-2.485, 2.729, 8.095], [-6.283, 1.823, 8.104], [-5.05, 6.181, 8.111], [-2.486, 6.183, 8.137], [-3.778, 5.396, 8.148], [-1.271, 1.802, 8.124], [-0.013, 2.628, 8.218], [-3.774, 1.931, 8.242], [0.002, 6.062, 8.261], [-1.379, 4.491, 9.238], [1.341, 4.462, 9.228], [-2.488, 3.588, 9.241], [-1.292, 1.016, 9.246], [-5.186, 3.454, 9.265], [-6.169, 1.168, 9.285], [-2.322, 6.637, 9.416], [-4.953, 6.384, 9.58], [-3.981, 5.234, 9.619], [-3.699, 1.628, 9.618], [0.001, 6.341, 9.66], [-0.053, 2.858, 9.691], [0.064, 1.203, 10.628], [-3.784, 0.148, 10.748], [-3.582, 3.639, 11.702], [0.251, 3.809, 11.76], [0.975, 6.442, 12.01], [-3.395, 6.34, 12.181], [-1.71, 1.949, 12.674], [-5.542, 1.9, 12.655], [-1.6, 4.663, 13.26], [-5.307, 4.588, 13.382], [-3.736, 0.223, 13.662], [-0.004, 0.333, 13.964], [-3.528, 2.954, 14.35], [0.224, 3.022, 14.357], [0.476, 5.76, 14.94], [-3.287, 5.75, 14.971], [-1.804, 1.364, 15.54], [-5.544, 1.38, 15.457], [-1.552, 4.128, 16.088], [-5.331, 4.122, 16.082], [-1.306, 6.881, 16.588], [-5.077, 6.847, 16.665], [0.208, 2.483, 17.164], [-3.577, 2.497, 17.177], [0.443, 5.258, 17.752], [-3.336, 5.226, 17.77], [-1.84, 0.859, 18.298], [-5.599, 0.863, 18.272], [-1.582, 3.587, 18.895], [-5.369, 3.626, 18.88]]}, "structure_relaxed_in_r2scan": {"lattice_angstrom": [[2.518, 7.121, 0.0], [-7.553, 0.0, 0.0], [3.541, 3.411, 33.025]], "species": ["Pd", "Pd", "Ta", "Ta", "Pd", "Pd", "Pd", "Pd", "Pd", "Pd", "Ta", "Ta", "O", "O", "O", "O", "O", "O", "O", "O", "O", "O", "O", "O", "C", "C", "C", "C", "C", "C", "C", "C", "C", "C", "C", "C", "C", "C", "C", "C", "C", "C", "C", "C", "C", "C", "C", "C", "C", "C", "C", "C", "C", "C", "C", "C", "C", "C", "C", "C", "C", "C", "C", "C", "C", "C", "C", "C", "C", "C", "C", "C", "C", "C", "C", "C", "C", "C", "C", "C", "C", "C", "C", "C", "C", "C", "C", "C", "C", "C", "C", "C", "C", "C", "C", "C", "C", "C", "C", "C", "C", "C", "C", "C", "C", "C", "C", "C", "C", "C", "C", "C", "C", "C", "C", "C", "C", "C", "C", "C", "C", "C", "C", "C", "C", "C", "C", "C", "C", "C", "C", "C", "C", "C", "C", "C", "C", "C", "C", "C", "C", "C", "C", "C", "C", "C", "C", "C", "C", "C", "C", "C", "C", "C", "C", "C", "C", "C", "C", "C", "C", "C", "C", "C", "C", "C", "C", "C", "C", "C", "C", "C", "C", "C", "C", "C", "C", "C", "C", "C", "C", "C", "C", "C", "C", "C", "C", "C", "C", "C", "C", "C", "O", "O", "O", "O", "O", "O", "O", "O", "O", "O", "O", "O", "Ta", "Ta", "Pd", "Pd", "Pd", "Pd", "Pd", "Pd", "Ta", "Ta", "Pd", "Pd", "Pd", "Pd", "Pd", "Pd", "Ta", "Ta", "Pd", "Pd", "Pd", "Pd", "Pd", "Pd", "Ta", "Ta", "Pd", "Pd", "Pd", "Pd"], "cartesian_positions_angstrom": [[-4.91, 2.88, -13.71], [-1.117, 2.984, -13.523], [-4.661, 5.714, -13.174], [-0.811, 5.623, -13.142], [-3.096, 1.252, -12.523], [-6.892, 1.363, -12.503], [-3.228, 3.94, -11.941], [0.962, 4.156, -11.916], [-2.634, 6.5, -11.563], [1.389, 6.782, -11.406], [-4.968, 1.986, -10.766], [-1.262, 2.898, -10.49], [-1.378, 1.2, -9.672], [-3.768, 1.032, -9.632], [-1.264, 4.572, -9.606], [-5.009, 3.425, -9.564], [-6.096, 1.291, -9.5], [-4.949, 6.678, -9.591], [-3.546, 5.152, -9.26], [1.054, 5.188, -9.263], [0.051, 6.223, -9.248], [-2.578, 6.216, -9.225], [-2.691, 2.886, -9.176], [0.11, 2.862, -9.165], [-5.031, 7.134, -8.342], [-3.774, 0.724, -8.277], [-1.271, 0.847, -8.278], [-6.266, 0.842, -8.206], [-5.035, 3.722, -8.22], [-1.263, 4.384, -8.176], [0.052, 7.056, -8.127], [-2.543, 3.576, -8.042], [-2.558, 7.044, -8.092], [1.201, 4.503, -8.062], [0.013, 3.579, -8.042], [-3.72, 4.506, -8.046], [-5.031, 2.673, -7.007], [-3.781, 1.766, -6.999], [-6.285, 1.792, -6.974], [-1.261, 1.782, -6.976], [-1.256, 5.358, -6.938], [-5.035, 6.236, -6.939], [-2.522, 2.64, -6.895], [0.002, 2.651, -6.887], [1.264, 5.369, -6.865], [0.008, 6.23, -6.875], [-3.778, 5.372, -6.857], [-2.516, 6.222, -6.857], [-5.029, 3.558, -5.684], [-3.782, 0.892, -5.686], [-7.549, 0.017, -5.691], [-6.285, 0.9, -5.688], [-1.256, 4.436, -5.672], [-1.258, 0.888, -5.69], [-2.518, 3.544, -5.646], [-2.52, 0.007, -5.657], [0.004, 3.549, -5.642], [1.266, 4.448, -5.646], [-5.032, 0.009, -5.645], [-3.776, 4.446, -5.641], [-5.034, 2.664, -4.419], [-5.033, 6.236, -4.412], [-3.774, 1.782, -4.417], [-6.293, 1.778, -4.414], [-2.516, 2.669, -4.396], [-1.258, 1.78, -4.414], [-1.261, 5.343, -4.411], [0.001, 2.667, -4.397], [-0.0, 6.234, -4.4], [-2.519, 6.235, -4.398], [-3.777, 5.341, -4.396], [1.263, 5.342, -4.398], [-2.518, 0.0, -3.147], [-1.259, 4.451, -3.147], [-2.518, 3.561, -3.147], [-3.777, 0.89, -3.147], [-7.553, 0.0, -3.147], [1.259, 4.451, -3.147], [0.0, 3.561, -3.147], [-1.259, 0.89, -3.147], [-5.036, 0.0, -3.147], [-3.777, 4.451, -3.147], [-5.036, 3.561, -3.147], [-6.294, 0.89, -3.147], [-1.259, 1.78, -1.888], [0.0, 6.231, -1.888], [-1.259, 5.341, -1.888], [-2.518, 2.67, -1.888], [-6.294, 1.78, -1.888], [-5.036, 6.231, -1.888], [1.259, 5.341, -1.888], [0.0, 2.67, -1.888], [-3.777, 1.78, -1.888], [-2.518, 6.231, -1.888], [-3.777, 5.341, -1.888], [-5.036, 2.67, -1.888], [0.0, 3.561, -0.629], [-1.259, 0.89, -0.629], [-2.518, 0.0, -0.629], [-1.259, 4.451, -0.629], [-5.036, 3.561, -0.629], [-6.294, 0.89, -0.629], [0.0, 0.0, -0.629], [1.259, 4.451, -0.629], [-2.518, 3.561, -0.629], [-3.777, 0.89, -0.629], [-5.036, 0.0, -0.629], [-3.777, 4.451, -0.629], [1.259, 5.341, 0.629], [0.0, 2.67, 0.629], [-1.259, 1.78, 0.629], [0.0, 6.231, 0.629], [-3.777, 5.341, 0.629], [-5.036, 2.67, 0.629], [-6.294, 1.78, 0.629], [-5.036, 6.231, 0.629], [-1.259, 5.341, 0.629], [-2.518, 2.67, 0.629], [-3.777, 1.78, 0.629], [-2.518, 6.231, 0.629], [-7.553, 0.0, 1.888], [1.259, 4.451, 1.888], [0.0, 3.561, 1.888], [-1.259, 0.89, 1.888], [-5.036, 0.0, 1.888], [-3.777, 4.451, 1.888], [-5.036, 3.561, 1.888], [-6.294, 0.89, 1.888], [-2.518, 0.0, 1.888], [-1.259, 4.451, 1.888], [-2.518, 3.561, 1.888], [-3.777, 0.89, 1.888], [-6.294, 1.78, 3.147], [-5.036, 6.231, 3.147], [1.259, 5.341, 3.147], [0.0, 2.67, 3.147], [-3.777, 1.78, 3.147], [-2.518, 6.231, 3.147], [-3.777, 5.341, 3.147], [-5.036, 2.67, 3.147], [-1.259, 1.78, 3.147], [0.0, 6.231, 3.147], [-1.259, 5.341, 3.147], [-2.518, 2.67, 3.147], [-2.519, 3.56, 4.397], [-5.034, 3.561, 4.4], [-5.035, 0.002, 4.409], [-6.294, 0.89, 4.402], [-1.258, 4.454, 4.398], [-3.775, 4.454, 4.409], [-1.26, 0.889, 4.403], [1.257, 4.455, 4.399], [-5.035, 7.122, 4.41], [-0.0, 3.561, 4.411], [-2.517, 0.0, 4.419], [-3.774, 0.884, 4.418], [-5.031, 2.664, 5.65], [-2.519, 2.664, 5.643], [-1.256, 5.346, 5.647], [-2.509, 6.244, 5.674], [1.252, 5.346, 5.651], [-6.296, 1.775, 5.656], [-1.266, 1.77, 5.656], [-3.774, 5.358, 5.677], [-0.003, 2.656, 5.678], [-0.006, 6.232, 5.69], [-5.041, 6.236, 5.676], [-3.77, 1.777, 5.686], [-1.256, 4.431, 6.858], [-2.51, 3.563, 6.866], [1.259, 4.434, 6.863], [-5.032, 3.572, 6.872], [-6.297, 0.893, 6.915], [-3.769, 4.437, 6.929], [-1.275, 0.89, 6.918], [-5.025, 0.027, 6.955], [-0.003, 3.568, 6.943], [-0.014, 0.034, 6.948], [-3.768, 0.896, 7.01], [-0.002, 7.115, 7.007], [-1.297, 5.27, 8.074], [-5.081, 2.714, 8.093], [1.307, 5.266, 8.093], [-2.482, 2.726, 8.107], [-6.291, 1.814, 8.115], [-5.041, 6.183, 8.117], [-2.479, 6.2, 8.157], [-3.777, 5.399, 8.148], [-1.262, 1.791, 8.134], [-0.014, 2.626, 8.216], [-3.769, 1.92, 8.268], [0.006, 6.067, 8.281], [-1.372, 4.494, 9.23], [1.336, 4.45, 9.22], [-2.483, 3.588, 9.235], [-1.261, 0.993, 9.228], [-5.184, 3.44, 9.271], [-6.198, 1.161, 9.277], [-2.326, 6.658, 9.42], [-4.929, 6.365, 9.584], [-3.984, 5.218, 9.598], [-3.682, 1.61, 9.614], [0.004, 6.352, 9.642], [-0.067, 2.854, 9.681], [0.058, 1.219, 10.7], [-3.78, 0.136, 10.821], [-3.56, 3.639, 11.688], [0.248, 3.742, 11.733], [0.969, 6.315, 11.908], [-3.362, 6.27, 12.129], [-1.769, 1.839, 12.582], [-5.52, 1.821, 12.588], [-1.558, 4.65, 13.269], [-5.301, 4.564, 13.329], [-3.742, 0.177, 13.697], [-0.024, 0.261, 13.883], [-3.53, 2.911, 14.322], [0.199, 2.94, 14.318], [0.488, 5.713, 14.919], [-3.291, 5.712, 14.942], [-1.787, 1.342, 15.482], [-5.553, 1.351, 15.417], [-1.554, 4.102, 16.065], [-5.337, 4.078, 16.046], [-1.305, 6.855, 16.557], [-5.076, 6.814, 16.63], [0.206, 2.456, 17.125], [-3.56, 2.47, 17.13], [0.441, 5.213, 17.71], [-3.35, 5.203, 17.738], [-1.836, 0.837, 18.27], [-5.614, 0.839, 18.235], [-1.559, 3.596, 18.874], [-5.354, 3.617, 18.84]]}}], "notes_on_the_results": {"notes": ["the search could add or remove atoms at the chemical potentials given, as if from a reservoir, and the interface energy includes what that gained; had the two crystals been their only source, with pure elements left over, the same cells would give 0.89 J/m², or less if those elements reacted in turn"]}, "run_times": ["structure search with the learned potential PET-MAD, 5 runs (231 to 255 atoms): 2,006 to 2,982 s each on 16 vCPUs (AMD EPYC).", "r²SCAN relaxation in our DFT code, 2 runs (234 to 248 atoms): 822 to 1,247 s each on 16 vCPUs (AMD EPYC).", "r²SCAN single point in our DFT code, 2 runs (234 to 248 atoms): 1,144 to 2,015 s each on 16 vCPUs (Intel Xeon)."]}